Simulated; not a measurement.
{"formula": "SrAgAl2", "space_group": "R3m", "property": "optical response and colour of a metal", "method": {"name": "r²SCAN", "program": "dft", "known_error": "In our tests on 21 metals, its reflectance near 633 nm missed the measured one by 4 percentage points in the median, but by 19 to 28 in copper, TiN and AuAl₂, and in an earlier test by 38 in VN."}, "notes": ["The spectrum is that of independent particles, without local fields or spin–orbit coupling. The free electrons' damping isn't calculated, but taken as 0.1 eV. The transitions between bands are smeared by 0.1 eV, and their lifetimes, which would smooth peaks and dips, are left out.", "A reflectance is a flat surface's at normal incidence, and the colour is that of its mirror reflection in daylight. They and ε are means over polarisations. The film is free-standing and has that mean ε, and the sunlight is AM1.5G. The sphere is far smaller than the wavelength, and a value for a range is a mean over photon energy. The dip is the lowest clear local minimum from 390 to 750 nm, and its place is only rough.", "r²SCAN puts the filled d bands of Ag too high, so any transitions from them begin too low, in a true metal by some tenths of an eV.", "The lowest plasmon is taken as the first energy at which ε₁ rises through zero with an ε₂ under 2, or under 5 if that zero is sharp. The strongest peak of energy loss can lie far higher. Over 8 eV ε₁ often grazes zero, so the plasmon can be many eV wide, and another zero could have counted. Its energy hasn't been tested against measurement."], "structure": {"cell": {"a": 4.465, "c": 17.334}, "sites": [["Sr", "3a", 0, 0, 0], ["Ag", "3a", 0, 0, 0.1912], ["Al", "3a", 0, 0, 0.5246], ["Al", "3a", 0, 0, 0.7979]], "relaxed_in": "r²SCAN", "starting_structure": "a calculated one from the Alexandria database"}, "values": {"unscreened_plasma_energy_of_free_electrons_eV": 4.75, "least_unscreened_plasma_energy_over_polarisations_eV": 4.0, "polarisation_of_plasmon_and_onset": "across c", "lowest_plasmon_eV": 10.6, "interband_onset_eV": null, "reflectance_percent": {"450 nm": 47, "550 nm": 42, "633 nm": 47, "650 nm": 49}, "permittivity_at_633_nm": {"ε1": -2.8, "ε2": 10}, "dip_in_reflectance": {"wavelength_nm": 570, "reflectance_percent": 40}, "interband_ε2": {"0.5 eV": 21, "0.75 eV": 14, "1 eV": 20, "1.25 eV": 34, "1.5 eV": 17, "2 eV": 9.8, "3 eV": 11, "5 eV": 4.1}, "plasmonic_quality_−ε1/ε2_at_633_nm": 0.28, "colour_CIELAB": {"L*": 72, "a*": 1, "b*": -5, "C*": 5}, "sunlight_absorbed_by_an_opaque_piece_percent": 43, "daylight_through_a_10_nm_film_percent": 36, "width_of_hyperbolic_range_eV": 0.0, "absorption_of_a_small_sphere_in_water_um2_per_um3": {"400 to 700 nm": 20, "700 to 1350 nm": 7.7}, "mean_interband_ε2_from_800_to_2500_nm": 21}, "ground_state": {"method": "r²SCAN", "program": "dft", "energy_above_hull_meV_per_atom": 61, "magnetic_order": "none"}, "notes_on_the_results": {"notes": ["The free electrons' plasma energy is 4.75 eV (5.1 across c and 4.0 along c). The plasmon is given for light polarised across c, where the crystal conducts best. That polarisation's ε₁ first rises through zero at 1.01 eV, but with an ε₂ of 28 that is too damped to count as a plasmon. The lowest zero that is sharp, or has little loss, is the plasmon at 10.60 eV.", "Up to 8 eV, the mean ε₂ of the transitions between bands has local peaks of 35 at 1.2 eV and 14 at 2.4 eV. For light polarised across c, the ε₂ of the transitions between bands is already over 1 at 0.3 eV, the lowest energy that is looked at, so no onset is given. A clear window, in which it stays under 1 just above the plasmon, is looked for only where the plasmon lies under 5 eV.", "At 633 nm, by axis, ε is −4.7 + 12i across c and 0.75 + 6.1i along c. Depending on the polarisation, it reflects 55% across c and 31% along c, a contrast of 23 points by the unrounded values.", "Between 0.5 and 5 eV, a small sphere of it in water absorbs with its most prominent peak at 2.04 eV, where its cross-section for each volume is 19 μm² per μm³ and ε is 1.5 + 5.6i for the polarisation that absorbs most. By 5 eV that cross-section has risen further, to 141. The sphere's plasmon needs ε₁ near −3.5 and a small ε₂.", "From 2.29 eV to 4.43 eV, ε₁ is negative for one polarisation and positive for another, and that is the widest of several such stretches. But to count as hyperbolic it has to be larger in size than ε₂ in both, and no such range is 0.05 eV wide. Within that stretch it comes nearest at 2.64 eV, where ε is −6.7 + 12i across c and 5.5 + 6.7i along c."]}, "run_times": {"this_property": ["r²SCAN single point with independent-particle optics (4 atoms, 675 k-points, 52 bands, k·p interpolation between the k-points): 20 s on 4 vCPUs (AMD EPYC)."]}}